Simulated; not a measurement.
{"formula": "Fe2RhSn", "space_group": "F-43m", "property": "relaxed structure and formation energy", "method": {"name": "r²SCAN", "program": "dft", "known_error": "On magnetic metals in our tests, it missed measured formation enthalpies by 0.08 eV per atom and volumes by 2% on average. Its competing phases and elements may have used any of our builds. Put on one zero, their energies agreed within 0.13 meV per atom in nine of ten, but about one magnetic run in fifty ended in another state."}, "notes": ["A learned potential took the relaxation's first steps, and DFT finished it. No distortion of lower symmetry was looked for, except any that an order of spins or orbitals brings, so the crystal may be unstable against one.", "The values with spin–orbit coupling rest on a further run, with no atom moved and the spins started along c. All the others leave it out.", "The hull is built from a list of measured and predicted phases of these elements, in the same method. Most of those were relaxed by a learned potential and then loosely by DFT, which in a few left the potential's cell as it was.", "In our tests the cohesive energies of 22 transition metals missed by 0.4 eV per atom on average, and a compound carries its elements' errors in proportion.", "The states at the Fermi level are averaged over about 0.1 eV.", "A label such as Fe1 counts that element's sites, in the structure's order.", "Our list of phases has no other structure of this formula, so none was compared.", "r²SCAN puts the magnetic metals Cr, Fe and Co too low in energy beside many of their compounds, so one that has been made can seem unstable, most of all where that element is among its competing phases. In our tests, the formation energies of CoSb, Co₂P, Zr₂Co, HfCo₂, FeGe, FeSi and Cr₃Si lay about 0.1 to 0.2 eV per atom above measured ones, but those of Pt's alloys with Cr or Fe (CrPt₃, FePt, FePt₃ and Fe₃Pt) lay about as far below. r²SCAN puts grey tin, the reference for Sn, about 0.1 eV per atom too far below white tin, the metal (against the real difference in Mehl et al., arXiv:2010.07168). So a metal's formation energy can be about 0.1 eV too high for each Sn atom, as our fit to measured intermetallics also finds, with a wide scatter. That changes its energy above the hull only where elemental Sn is a competing phase.", "r²SCAN can give a metal moments that are too large, or that the real one lacks, and can choose the wrong order."], "structure": {"cell": {"a": 6.125}, "sites": [["Fe", "4a", 0, 0, 0], ["Fe", "4c", 0.25, 0.25, 0.25], ["Rh", "4b", 0.5, 0.5, 0.5], ["Sn", "4d", 0.75, 0.75, 0.75]], "relaxed_in": "r²SCAN", "before_relaxation": {"source": "a calculated one from the Open Quantum Materials Database", "space_group": "F-43m", "cell": {"a": 6.136}, "sites": [["Fe", "4a", 0, 0, 0], ["Fe", "4c", 0.25, 0.25, 0.25], ["Rh", "4b", 0.5, 0.5, 0.5], ["Sn", "4d", 0.75, 0.75, 0.75]]}}, "values": {"formation_energy_eV_per_atom": -0.135, "energy_above_hull_meV_per_atom": 109, "cohesive_energy_eV_per_atom": 4.64, "band_gap_eV": 0.0, "states_at_fermi_level_per_eV_per_atom": 0.6, "unenhanced_sommerfeld_coefficient_mJ_per_K2_per_mol_of_atoms": 1.42, "density_g_per_cm3": 9.63, "volume_Å3_per_atom": 14.36, "magnetic_order": "ferromagnetic", "kind_of_order_is_decided_in_this_method": true, "net_moment_μB_per_formula_unit": 5.67, "formation_energy_with_spin_orbit_eV_per_atom": -0.132, "band_gap_with_spin_orbit_eV": 0.0, "states_at_fermi_level_with_spin_orbit_per_eV_per_atom": 0.57, "dimensions_of_bonding": 3, "is_polar": false, "nearest_neighbours_Å": {"Fe–Fe": 2.65, "Fe–Rh": 2.65, "Fe–Sn": 2.65}, "neighbours": {"Fe1": "4 Fe at 2.65 Å, 4 Sn at 2.65 Å and 6 Rh at 3.06 Å", "Fe2": "4 Rh at 2.65 Å, 4 Fe at 2.65 Å and 6 Sn at 3.06 Å", "Rh": "10 Fe (4 at 2.65 and 6 at 3.06 Å) and 4 Sn at 2.65 Å", "Sn": "10 Fe (4 at 2.65 and 6 at 3.06 Å) and 4 Rh at 2.65 Å"}, "lowest_mixture_of_other_formulas": [{"formula": "RhSn", "space_group": "Pnma", "share_of_atoms": 0.5, "formation_energy_eV_per_atom": -0.488, "structure_is_by_analogy": true}, {"formula": "Fe", "share_of_atoms": 0.5}], "energy_above_that_mixture_meV_per_atom": 109}, "notes_on_the_results": {"notes": ["The formation energy is relative to ferromagnetic bcc Fe, fcc Rh and grey Sn.", "The RhSn in the mixture lies 27 meV per atom below a measured form, which is in space group P2_13 (COD 1538742)."]}, "run_times": {"relaxation_and_ground_state": ["The learned potential PET-OMat, first guess at the structure, which DFT may not use (4 atoms): 10 s on 4 vCPUs (AMD EPYC).", "r²SCAN single point, 8 runs: from 4 s (4 atoms, 6×6×6 k-mesh, spin-polarised) to 16 s (8 atoms, 512 k-points, spin-polarised, light settings) on 4 vCPUs, summing to 74 s.", "r²SCAN single point, 3 runs (spin-polarised): from 16 s (8 atoms, 864 k-points) to 39 s (16 atoms, 256 k-points, light settings) on 16 vCPUs (Intel Xeon), summing to 83 s.", "r²SCAN relaxation (4 atoms, 9×9×9 k-mesh, spin-polarised, 4 steps): 16 s on 4 vCPUs (Intel Xeon).", "r²SCAN relaxation, 3 runs (spin-polarised): from 15 s (4 atoms, 15×15×15 k-mesh, 4 steps) to 38 s (8 atoms, 360 k-points, 7 steps) on 16 vCPUs (Intel Xeon), summing to 80 s.", "r²SCAN single point (4 atoms, 9×9×9 k-mesh, spin-polarised, light settings): 7 s on 4 vCPUs (AMD EPYC).", "r²SCAN single point (16 atoms, 256 k-points, spin-polarised, light settings): 46 s on 16 vCPUs (Intel Xeon).", "r²SCAN single point with band energies (4 atoms, 15×15×15 k-mesh, bands at 132 k-points, spin-polarised): 15 s on 4 vCPUs (AMD EPYC).", "r²SCAN single point with density of states (4 atoms, 13×13×13 k-mesh, spin-polarised): 10 s on 4 vCPUs (AMD EPYC).", "r²SCAN+SOC single point with density of states (4 atoms, 13×13×13 k-mesh): 37 s on 16 vCPUs (Intel Xeon).", "Together these used 74 vCPU-minutes."]}}